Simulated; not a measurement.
{"formula": "Ag2Ti4O9", "space_group": "C2/m", "property": "Bader charges", "method": {"name": "r²SCAN, with Bader's analysis of the density", "program": "our DFT code", "known_error": "In our tests on over 100 crystals, our DFT code's and VASP's mean charges of an element differed by 0.01 e in the median, and by about 0.3 e at most, in perchlorates, where our DFT code's match a calculation with all the electrons."}, "notes": ["Sites are numbered by element in the order of the structure's list, and are given only where an element's atoms differ by 0.05 e or more.", "A Bader charge is not an oxidation state: in a salt it's usually smaller, and in an alloy it also counts how the atoms share the space.", "Our own script averages the atoms' charges, and gives any maximum of the density on a bond between two like atoms of a non-metal or metalloid to those atoms.", "The remaining notes are on the crystal's structure and ground state.", "r²SCAN puts Cu's and Ag's filled d levels too high, so such a compound's gap is typically 0.8 to 1.5 eV too narrow, and can close."], "values": {"mean_charges_e": {"Ag": 0.7, "Ti": 2.3, "O": -1.18}, "charges_of_unlike_sites_e": {"O1": -1.23, "O2": -1.27, "O3": -1.27, "O4": -1.27, "O5": -1.09, "O6": -1.14, "O7": -1.17, "O8": -1.13, "O9": -1.04}, "mean_basin_volumes_Å3": {"Ag": 20.1, "Ti": 7.1, "O": 13.1}}, "structure": {"cell": {"a": 17.558, "b": 3.721, "c": 12.132, "beta": 110.05}, "sites": [["Ag", "4i", 0.0187, 0, 0.38], ["Ag", "4i", 0.0599, 0, 0.1582], ["Ti", "4i", 0.2564, 0, 0.8363], ["Ti", "4i", 0.3017, 0, 0.6085], ["Ti", "4i", 0.3454, 0, 0.3818], ["Ti", "4i", 0.3854, 0, 0.1441], ["O", "4i", 0.144, 0, 0.8439], ["O", "4i", 0.1873, 0, 0.6333], ["O", "4i", 0.229, 0, 0.421], ["O", "4i", 0.2708, 0, 0.2058], ["O", "4i", 0.3189, 0, 0.9815], ["O", "4i", 0.3437, 0, 0.7662], ["O", "4i", 0.3881, 0, 0.5505], ["O", "4i", 0.4306, 0, 0.3348], ["O", "4i", 0.4813, 0, 0.136]], "relaxed_in": "r²SCAN", "starting_structure": "a calculated one from the Materials Cloud three-dimensional crystals database, as copied in the data set Massive Atomic Diversity"}, "ground_state": {"method": "r²SCAN", "program": "our DFT code", "energy_above_hull_meV_per_atom": 20, "magnetic_order": "none"}, "run_times": {"this_property": ["Our DFT code, r²SCAN single point with Bader charges (30 atoms, 120 k-points): 18 s on 16 vCPUs (AMD EPYC)."]}}